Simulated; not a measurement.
{"formula": "CsKMnBr4", "space_group": "P2_1/m", "property": "magnetocrystalline anisotropy and orbital moments", "method": {"name": "r²SCAN with spin–orbit coupling, in the projected form, by second variation", "program": "dft", "known_error": "On insulators with first-row d³ or high-spin d⁵ ions in our tests, it missed the measured anisotropy by up to 0.35 meV per magnetic atom. On eight of those in the DFT code, second variation missed by up to 0.13 meV, which was half of that crystal's measured value, and gave the wrong sign for one with a tiny anisotropy. r²SCAN has no unique form for spins that can tilt. On 60 random magnets with small cells, in the DFT code but with older PAW data and coarser k-meshes, the spin–orbit part in its multicollinear form, which we trust less, differed from the projected form's by a median of 21%, and had the other sign for 6. In the projected form, second variation came within 10% of self-consistent runs for 56 of the 58 of those that had both."}, "notes": ["These values belong to the calculated collinear order, which may well not be the real one, and another order would have others.", "The anisotropy is for 0 K, and includes the dipolar energy. We haven't tested the orbital moments against measurements.", "An element's sites are numbered as they come in the structure.", "The remaining notes are on the crystal's structure and ground state.", "In our tests on five chlorides and bromides, the gap in r²SCAN with a U was up to 1.5 eV too narrow.", "r²SCAN+U+rVV10 can choose the wrong magnetic order, or give one to a crystal that really has none."], "caution": "Some of these results are doubtful; see the notes after them.", "values": {"anisotropy_constant_MJ_per_m3": 0.014, "anisotropy_energy_meV_per_magnetic_atom": 0.021, "easy_axis": "b", "hard_axis": "[−0.89 0 1]", "direction_is_clear_of_the_known_error": false, "orbital_moments_μB": {"spins along b": {"Mn": 0.015, "Br3": 0.002}, "spins along [1 0 0.54]": {"Mn": 0.014, "Br3": 0.002}}}, "structure": {"cell": {"a": 6.941, "b": 7.545, "c": 10.192, "beta": 111.55}, "sites": [["Cs", "2e", 0.2053, 0.25, 0.4182], ["K", "2e", 0.3012, 0.25, 0.9624], ["Mn", "2e", 0.6956, 0.25, 0.7976], ["Br", "2e", 0.9042, 0.25, 0.6453], ["Br", "2e", 0.8954, 0.25, 0.0571], ["Br", "4f", 0.543, 0.0104, 0.2543]], "relaxed_in": "r²SCAN+U+rVV10 (U = 1.7 eV on Mn)", "starting_structure": "a calculated one from the Alexandria database"}, "ground_state": {"method": "r²SCAN+U+rVV10", "program": "dft", "energy_above_hull_meV_per_atom": 43, "magnetic_order": "antiferromagnetic"}, "notes_on_the_results": {"notes": ["In the calculated order, spins are opposed in all of the Mn–Mn pairs at 6.03 Å and in all at 6.80 Å. The real crystal's pattern can be another.", "Spin–orbit coupling is added to the collinear state by second variation. In r²SCAN the spin moments within atomic spheres are Mn ±4.32, Br1 ±0.04, Br2 ±0.04, Br3 ±0.04 μB. This calculation leaves out the U, so its moments and gap differ from the ground state's. Without spin–orbit coupling, and on a rough k-mesh, the gap is about 3.6 eV.", "The easiest direction comes out as b. Spins along [1 0 0.54] cost 0.0211 meV per magnetic atom more, and along [−0.89 0 1], the hardest, 0.0730. The barrier between the first two is K = 0.0136 MJ/m³. K is less than semilocal functionals usually miss by in an insulator, so which direction is easier isn't settled.", "In meV per magnetic atom, the energy along [1 0 0.54] less that along b is made of +0.0179 from spin–orbit coupling in second variation and +0.0032 from the dipolar fields between the atoms (without a sample's shape). Half the change in each element's spin–orbit energy is Cs −0.0026, K +0.0001, Mn +0.0112, Br +0.0089. That splits what two elements cause together equally between them, and would add up to the first part if second order were exact.", "Orbital moments are means over a site's atoms, projected on orthogonalised (Löwdin) atomic orbitals, in second variation, and positive where parallel to the atom's spin.", "The dipolar part is summed over the spin density of the run without spin–orbit coupling. It leaves out each atom's field on itself, taking an atom to be all the points that lie nearest to it. With touching spheres as the atoms, it would be +0.0036 meV per magnetic atom, in place of +0.0032.", "In its projected form, r²SCAN sees the spin density only along the direction that is being tested, so a tilt of the spins away from that direction has no exchange field.", "The finest k-mesh has 192 points, with a smearing of 0.05 eV. The directions are compared by their free energies at that smearing. The PAW data and the cutoff, of 528 eV, are the defaults of the DFT code."]}, "run_times": {"this_property": ["r²SCAN single point (14 atoms, 24 k-points, spin-polarised): 53 s on 4 vCPUs (Intel Xeon).", "NumPy and SciPy, dipolar sum over the spin density: 34 s on 4 vCPUs (Intel Xeon).", "r²SCAN single point with force-theorem magnetic anisotropy, continued from the converged state, 2 runs (14 atoms, 24 k-points, spin-polarised): 2.7 min and 8.0 min (192-point k-mesh for the non-self-consistent bands) on 4 vCPUs (Intel Xeon).", "Together these used 48 vCPU-minutes."]}}